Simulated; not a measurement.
{"material": "amorphous Ni₇₀W₂₁P₉", "family": "amorphous metals", "design": {"base": "Ni", "second": "P", "second_percent": 9, "third": "W", "third_percent": 21, "fourth": null, "fourth_percent": 0}, "nominal_atomic_percent": {"Ni": 70.0, "P": 9.0, "W": 21.0}, "method": "One cell of this glass, which learned potentials quenched from the melt and DFT then relaxed. One cell's values scatter about the glass's. So fast a quench leaves more disorder than a real glass has, and the composition may really crystallise or unmix. VASP then calculated the cells in r²SCAN at one k-point, with collinear spin from a ferromagnetic start. A cell counts as relaxed if no force is over 0.15 eV/Å. For the moduli, our DFT code relaxed the atoms of this cell further, to a tolerance of 0.01 eV/Å, in r²SCAN at one k-point, at VASP's volume and with spin treated as in VASP. No atom moved by more than 0.03 Å. Our DFT code then relaxed the atoms again under each of six strains, at ±1%. A cell gives no moduli if an atom then moves by over 0.15 Å. One k-point is coarse for a metal, so a finer mesh could move the moduli either way. The moduli are Voigt's averages, an upper bound. Neighbours are counted within the mean of their solid-angle shells (but within 0.4 Å of the sum of their covalent radii for a pair of B or P with B, Si, P or Ge), and their means are over the atoms. The mean bond length averages each kind of bond's median. The formation energy is from the elements' crystals and molecules, whose runs had their own cutoff and k-meshes, with no correction.", "check_against_measurements": {"summary": "Against measurements on amorphous metals, this method's mean error, and its root-mean-square error in a change, were: density 3% high and 9% (31 cases); Young's modulus 9% low and 17% (58 cases, and 2 with no value). Over amorphous materials of all sorts, they were 1% high and 2% for 50 bond lengths, and 1% high and 13% for 53 coordination numbers. No formation energy or thermal conductivity was compared. Magnetisations were compared almost only for alloys rich in Fe, Co and Ni. The spins start parallel, so a dilute alloy can keep a moment here and really be no ferromagnet, as Co₄₅Y₅₅ did, with 0.12 T. Moduli for which DFT relaxed the atoms under strain, as here, weren't compared with measurements. In those that were, a learned potential proposed how the atoms shift, which relaxes them less fully, and so gives stiffer values. So this record's method is probably further below measured moduli, on average, than that comparison shows.", "properties": {"density": {"bar": "missed, with an error in a change of 9%, against a bar of 5.5% and 80% for predicting no change", "least_change_taken_as_resolved": "10%"}, "Young's modulus": {"bar": "unchecked", "least_change_taken_as_resolved": "22%"}}}, "atoms_in_the_cell": {"Ni": 69, "P": 8, "W": 21}, "density_g_per_cm3": 11.733, "youngs_modulus_gpa": 152.279, "mean_coordination": 12.184, "mean_bond_length_angstrom": 2.533, "formation_energy_ev_per_atom": -0.013, "bulk_modulus_gpa": 230.289, "shear_modulus_gpa": 54.785, "failures": [], "structure_from_the_learned_potential": {"cubic_cell_side_angstrom": 10.487, "positions_angstrom": {"Ni": [[0.736, 1.216, 10.076], [7.975, 2.248, 1.332], [0.006, 2.167, 7.959], [0.986, 7.955, 7.356], [3.758, 2.533, 7.35], [3.882, 1.395, 1.008], [8.438, 6.385, 5.117], [2.986, 4.665, 4.563], [6.403, 10.2, 6.234], [2.499, 0.755, 4.369], [6.661, 8.882, 1.334], [6.954, 5.936, 6.954], [9.759, 2.308, 5.693], [3.302, 7.15, 4.505], [5.669, 1.929, 5.82], [4.351, 9.677, 1.861], [7.915, 1.732, 7.345], [7.399, 10.07, 8.454], [8.959, 4.464, 0.859], [1.418, 3.794, 6.671], [0.336, 3.931, 9.837], [3.161, 1.037, 9.127], [8.294, 10.289, 0.217], [6.13, 5.741, 4.494], [5.196, 7.709, 10.385], [5.655, 8.379, 7.982], [2.06, 9.336, 2.815], [1.953, 5.66, 0.213], [9.467, 2.357, 3.185], [4.059, 9.412, 4.488], [0.059, 0.396, 4.179], [8.301, 9.373, 4.868], [5.262, 3.496, 4.084], [1.511, 1.235, 6.407], [9.97, 6.383, 10.331], [8.047, 5.326, 9.196], [3.544, 8.176, 6.629], [6.244, 9.828, 3.616], [1.421, 10.125, 8.247], [3.257, 3.403, 2.469], [9.329, 6.174, 2.612], [7.516, 7.698, 3.288], [3.434, 4.511, 8.606], [8.699, 2.923, 9.421], [4.748, 2.807, 9.779], [1.365, 7.989, 9.711], [5.739, 5.841, 9.042], [9.395, 6.788, 7.956], [3.399, 6.815, 8.932], [9.757, 4.454, 4.446], [2.489, 3.21, 0.223], [6.818, 1.602, 9.861], [2.704, 5.908, 6.587], [9.748, 9.031, 9.127], [6.242, 0.709, 1.547], [7.02, 1.838, 3.609], [2.386, 10.012, 0.383], [5.515, 1.057, 8.037], [0.113, 9.928, 1.352], [3.14, 7.772, 0.935], [4.909, 4.452, 6.325], [0.251, 5.931, 6.152], [8.938, 8.151, 1.234], [5.569, 3.041, 1.755], [10.152, 8.519, 3.537], [3.455, 9.109, 8.9], [6.695, 3.994, 0.026], [2.97, 5.923, 2.462], [7.921, 8.304, 6.969]], "P": [[3.541, 2.622, 5.248], [5.065, 5.076, 2.7], [9.827, 7.93, 5.779], [8.043, 1.011, 5.284], [4.764, 6.441, 7.163], [10.094, 2.459, 1.025], [9.225, 0.723, 8.978], [1.953, 2.849, 8.626]], "W": [[7.599, 7.811, 9.564], [7.041, 6.235, 1.159], [9.279, 4.313, 7.297], [5.984, 7.98, 5.376], [1.037, 6.365, 3.988], [1.1, 5.73, 8.445], [0.748, 4.414, 2.13], [6.42, 3.543, 8.102], [1.22, 2.902, 4.247], [4.359, 5.132, 0.414], [7.677, 4.282, 2.962], [0.855, 7.469, 1.6], [9.891, 10.274, 6.749], [3.703, 0.031, 6.782], [4.566, 1.199, 3.339], [1.62, 1.409, 2.056], [7.431, 3.746, 5.545], [8.498, 10.391, 2.615], [5.297, 10.136, 10.022], [1.615, 9.148, 5.299], [5.016, 7.529, 2.713]]}}, "structure_relaxed_by_dft": {"cubic_cell_side_angstrom": 10.491, "positions_angstrom": {"Ni": [[0.612, 1.115, 10.097], [7.984, 2.255, 1.343], [0.019, 2.17, 7.946], [0.963, 7.953, 7.356], [3.712, 2.545, 7.329], [3.886, 1.378, 1.023], [8.478, 6.413, 5.102], [2.999, 4.694, 4.578], [6.345, 10.207, 6.222], [2.535, 0.762, 4.396], [6.678, 8.892, 1.319], [6.982, 5.921, 6.917], [9.766, 2.311, 5.674], [3.315, 7.214, 4.495], [5.69, 1.981, 5.843], [4.377, 9.659, 1.86], [7.885, 1.746, 7.34], [7.347, 10.101, 8.503], [8.932, 4.466, 0.842], [1.414, 3.805, 6.675], [0.344, 3.93, 9.872], [3.098, 1.054, 9.153], [8.359, 10.295, 0.223], [6.16, 5.751, 4.466], [5.22, 7.674, 10.405], [5.668, 8.359, 8.026], [2.127, 9.229, 2.861], [1.941, 5.646, 0.231], [9.462, 2.35, 3.204], [4.131, 9.476, 4.615], [0.127, 0.372, 4.071], [8.273, 9.337, 4.858], [5.271, 3.511, 4.06], [1.499, 1.242, 6.397], [9.953, 6.37, 10.349], [8.04, 5.317, 9.187], [3.49, 8.171, 6.654], [6.242, 9.79, 3.583], [1.41, 10.12, 8.237], [3.283, 3.441, 2.475], [9.336, 6.15, 2.579], [7.525, 7.658, 3.278], [3.453, 4.514, 8.613], [8.698, 2.933, 9.411], [4.721, 2.803, 9.794], [1.333, 8.002, 9.718], [5.729, 5.854, 8.994], [9.389, 6.785, 7.969], [3.396, 6.805, 8.945], [9.761, 4.464, 4.449], [2.469, 3.171, 0.254], [6.816, 1.604, 9.876], [2.702, 5.915, 6.596], [9.742, 9.043, 9.097], [6.266, 0.694, 1.547], [7.013, 1.831, 3.622], [2.382, 10.032, 0.403], [5.485, 1.078, 8.047], [0.144, 9.92, 1.452], [3.137, 7.785, 0.909], [4.931, 4.479, 6.294], [0.256, 5.924, 6.164], [8.95, 8.15, 1.248], [5.586, 3.014, 1.723], [10.165, 8.528, 3.54], [3.431, 9.108, 8.924], [6.661, 4.023, 10.487], [2.996, 5.94, 2.481], [7.939, 8.36, 7.01]], "P": [[3.571, 2.647, 5.222], [5.194, 5.059, 2.612], [9.859, 7.948, 5.768], [8.036, 0.984, 5.295], [4.776, 6.47, 7.118], [10.106, 2.464, 1.04], [9.182, 0.752, 8.937], [1.939, 2.883, 8.646]], "W": [[7.621, 7.802, 9.569], [7.042, 6.247, 1.152], [9.287, 4.301, 7.303], [6.005, 7.968, 5.397], [1.043, 6.375, 3.986], [1.099, 5.743, 8.462], [0.759, 4.396, 2.132], [6.373, 3.539, 8.109], [1.241, 2.925, 4.236], [4.351, 5.176, 0.382], [7.707, 4.247, 2.984], [0.848, 7.447, 1.598], [9.902, 10.304, 6.708], [3.664, 0.027, 6.848], [4.581, 1.191, 3.317], [1.601, 1.42, 2.086], [7.45, 3.765, 5.565], [8.504, 10.403, 2.626], [5.253, 10.153, 10.025], [1.594, 9.168, 5.311], [5.035, 7.514, 2.705]]}}, "run_times": ["tight r²SCAN relaxation in our DFT code, 6 runs (98 to 102 atoms): 30 to 176 s each on 16 vCPUs (AMD EPYC, Intel Xeon).", "r²SCAN relaxations in our DFT code at a strain of each sign, 31 runs (98 to 102 atoms): 49 to 387 s each on 16 vCPUs (AMD EPYC, Intel Xeon)."]}